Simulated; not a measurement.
{"material": "amorphous As₁₁Se₈₉", "nominal_atomic_percent": {"As": 11.0, "Se": 89.0}, "how_its_cells_were_made": "A learned potential (a NEP) cooled 6 melts of about 100 atoms (starting temperature 1200 K) at 0.7 K/ps, under 0.3 GPa, and another, PET-MAD, annealed them. VASP, in r²SCAN+rVV10 without spin, then relaxed each glass's atoms and volume at 0 K. The melts were cooled under a load, which was chosen to bring six trial glasses near their measured densities. So fast a quench leaves more disorder than a real glass has, and the composition may really crystallise or unmix.", "cell": "Number 6 of 6. One cell's values scatter about the glass's.", "atoms_in_the_cell": {"As": 10, "Se": 87}, "structure": {"method": "A learned potential's quench, last relaxed in r²SCAN+rVV10 by our DFT code.", "cubic_cell_side_angstrom": 14.396, "positions_angstrom": {"As": [[7.64, 8.45, 6.58], [9.4, 0.17, 5.98], [12.69, 13.64, 2.63], [5.08, 9.7, 3.85], [2.08, 2.14, 12.24], [2.01, 6.36, 12.79], [4.47, 12.57, 1.26], [0.34, 2.98, 9.44], [7.03, 10.78, 13.98], [4.15, 12.25, 8.86]], "Se": [[10.5, 0.6, 11.13], [11.19, 1.1, 2.16], [13.85, 3.74, 2.42], [3.44, 1.29, 8.04], [9.97, 14.36, 0.52], [6.0, 1.15, 2.31], [6.61, 13.21, 2.21], [10.92, 8.1, 8.17], [5.18, 12.18, 13.37], [12.02, 3.59, 5.77], [5.23, 1.92, 11.3], [10.58, 10.92, 12.98], [0.34, 4.76, 13.48], [8.65, 5.14, 5.12], [2.49, 8.91, 6.55], [8.76, 7.2, 8.36], [6.4, 9.4, 8.38], [9.9, 9.11, 14.28], [9.46, 10.02, 6.22], [7.25, 3.3, 5.6], [9.84, 11.5, 2.79], [3.41, 4.67, 6.43], [0.05, 8.72, 3.66], [10.92, 9.46, 10.13], [0.21, 10.66, 12.97], [4.97, 10.77, 7.1], [5.69, 5.35, 9.24], [3.21, 10.71, 10.47], [13.12, 10.62, 6.56], [6.23, 12.72, 10.01], [0.51, 0.16, 2.25], [8.2, 4.03, 0.13], [6.65, 0.19, 8.65], [0.51, 12.87, 10.37], [4.75, 1.47, 0.38], [3.89, 5.17, 13.76], [4.35, 13.63, 5.45], [12.68, 5.46, 1.29], [6.72, 8.04, 3.12], [9.09, 4.99, 10.79], [9.6, 3.67, 12.67], [10.48, 5.18, 6.59], [10.75, 5.34, 2.73], [12.48, 9.04, 4.92], [1.13, 10.69, 9.43], [2.91, 3.93, 2.39], [3.45, 0.35, 11.3], [2.26, 12.7, 5.91], [8.56, 12.26, 12.84], [8.21, 11.08, 4.47], [1.11, 1.42, 7.73], [2.39, 11.55, 3.79], [7.47, 3.78, 9.54], [13.09, 13.34, 9.0], [11.73, 12.44, 5.99], [1.71, 12.24, 13.87], [8.42, 1.68, 4.35], [13.05, 14.09, 4.97], [14.34, 1.47, 11.36], [4.07, 1.58, 5.79], [1.86, 5.63, 7.9], [0.41, 10.88, 2.81], [12.71, 8.57, 11.3], [7.43, 13.42, 6.72], [11.56, 0.61, 13.2], [3.64, 7.95, 4.66], [11.76, 6.7, 12.45], [11.95, 2.12, 7.63], [5.4, 5.86, 6.95], [9.7, 1.61, 7.86], [14.28, 8.86, 0.06], [0.77, 7.31, 6.62], [13.17, 4.99, 11.72], [5.07, 8.12, 11.81], [2.37, 3.76, 10.43], [5.45, 6.78, 1.62], [4.96, 4.8, 2.95], [5.61, 5.86, 12.28], [6.99, 9.43, 11.93], [1.96, 7.81, 0.34], [0.55, 14.25, 14.33], [1.06, 4.66, 3.82], [4.39, 10.16, 1.55], [9.04, 5.94, 1.27], [10.85, 9.56, 2.03], [11.09, 12.9, 10.18], [6.54, 1.39, 13.17]]}}, "density": {"method": "The volume that VASP's r²SCAN+rVV10 gave after the learned potential's quench.", "known_error": "It was about 4% under the measured density in 32 chalcogenide glasses and films.", "g_per_cm3": 4.24}, "thermal_conductivity": {"method": "Calculated by the harmonic theory of Allen and Feldman, in r²SCAN+rVV10 without spin, by our plane-wave PAW DFT code. That relaxed the cell's atoms again at its volume, to 0.003 eV/Å, and found its force constants by perturbation theory, at 300 eV and Γ. They were interpolated to 4×4×4 wavevectors, with the long-ranged forces of the Born charges. A mode's diffusivity sums its couplings to the others by the heat flux, and we gave that sum's delta function a Gaussian's standard deviation of 0.35 meV, which is four spacings of the lower half of the modes. The modes have Bose–Einstein statistics, and the structure is frozen at every temperature. Anharmonicity, the long free paths of sound waves, any electrons' heat and a film's interfaces are left out.", "known_error": "It usually reads low, and it failed its check on changes. For about 35 chalcogenide glasses and films at room temperature, it gave a median of about 0.75 of the measured value, and 0.6 to 1.15 for eight in ten. Most bulk selenides read about 0.7, as did Ge₂Sb₂Te₅, the best-measured film, while one laboratory's films and two Te-rich glasses mostly read high. It followed the changes among bulk Ge–Ga–Se glasses, but among like tellurides it did worse than assuming none. Other temperatures are unchecked, and many such glasses soften or crystallise below 600 K.", "at_300_k_w_per_m_k": 0.137, "along_x_y_and_z_at_300_k_w_per_m_k": [0.136, 0.128, 0.147], "by_temperature_w_per_m_k": {"100 K": 0.126, "150 K": 0.132, "200 K": 0.135, "250 K": 0.136, "300 K": 0.137, "400 K": 0.138, "500 K": 0.138, "600 K": 0.139}}, "dielectric_response": {"method": "Perturbation theory in r²SCAN+rVV10 by our DFT code, on one shifted k-point, with the ions' part from the harmonic modes at Γ. One soft mode can dominate that part in a cell.", "known_error": "These weren't checked against measurements, and defect levels in a quenched cell's gap can inflate them. In 99 chalcogenide cells the electronic constant was a median 6% above that of a method in VASP, and the static one 9%.", "electronic_dielectric_constant": 7.65, "static_dielectric_constant": 9.34, "mean_born_charges_e": {"As": 1.67, "Se": -0.19}}, "run_times": ["r²SCAN+rVV10 relaxation, perturbation theory with a field and Allen–Feldman sums in our DFT code (97 atoms): 1,115 s on 16 vCPUs (AMD EPYC)."]}